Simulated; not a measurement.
{"formula": "Zr3TiSb2P2", "space_group": "P3m1", "property": "relaxed structure and formation energy", "method": {"name": "r²SCAN", "program": "dft", "known_error": "On compounds other than oxides and halides in our tests, it missed measured formation enthalpies by 0.06 eV per atom and volumes by 1.6% on average. Its competing phases and elements may have used one too. Put on one zero, their energies agreed within 0.13 meV per atom in nine of ten, but about one magnetic run in fifty ended in another state."}, "notes": ["A learned potential took the relaxation's first steps, and DFT finished it. No distortion of lower symmetry was looked for, except any that an order of spins or orbitals brings, so the crystal may be unstable against one.", "The values with spin–orbit coupling rest on a further run, with no atom moved. All the others leave it out.", "The hull is built from a list of measured and predicted phases of these elements, in the same method. Most of those were relaxed by a learned potential and then loosely by DFT, which in a few left the potential's cell as it was.", "In our tests the cohesive energies of 22 transition metals missed by 0.4 eV per atom on average, and a compound carries its elements' errors in proportion.", "The states at the Fermi level are averaged over about 0.1 eV.", "A label such as Zr1 counts that element's sites, in the structure's order.", "Our list of phases has no other structure of this formula, so none was compared."], "values": {"formation_energy_eV_per_atom": -1.212, "energy_above_hull_meV_per_atom": 8, "cohesive_energy_eV_per_atom": 5.41, "band_gap_eV": 0.0, "states_at_fermi_level_per_eV_per_atom": 0.28, "unenhanced_sommerfeld_coefficient_mJ_per_K2_per_mol_of_atoms": 0.66, "density_g_per_cm3": 6.36, "volume_Å3_per_atom": 20.47, "magnetic_order": "none", "formation_energy_with_spin_orbit_eV_per_atom": -1.213, "band_gap_with_spin_orbit_eV": 0.0, "states_at_fermi_level_with_spin_orbit_per_eV_per_atom": 0.28, "dimensions_of_bonding": 3, "is_polar": true, "nearest_neighbours_Å": {"Ti–P": 2.49, "Zr–P": 2.59, "Ti–Sb": 2.84, "Zr–Sb": 2.95}, "neighbours": {"Zr1": "3 P at 2.61 Å, 3 Sb at 2.95 Å, 3 Ti at 3.40 Å and 6 Zr at 3.79 Å", "Zr2": "3 P at 2.60 Å, 3 Sb at 2.95 Å and 9 Zr (3 at 3.54 and 6 at 3.79 Å)", "Zr3": "3 P at 2.59 Å, 3 Sb at 2.96 Å, 9 Zr (3 at 3.54 and 6 at 3.79 Å) and 1 Ti at 3.80 Å", "Ti": "3 P at 2.49 Å, 3 Sb at 2.84 Å and 3 Zr at 3.40 Å", "Sb1": "3 Ti at 2.84 Å and 3 Zr at 2.96 Å", "Sb2": "6 Zr at 2.95 Å [trigonal prism]", "P1": "6 Zr (3 at 2.59 and 3 at 2.60 Å) [PZr₆ octahedron, angles 86 to 94°]", "P2": "3 Ti at 2.49 Å and 3 Zr at 2.61 Å [PTi₃Zr₃ octahedron, angles 84 to 99°]"}, "shortest_distances_of_other_pairs_Å": {"Ti–Ti": 3.79, "Sb–Sb": 3.79}, "lowest_mixture_of_other_formulas": [{"formula": "Zr2SbP", "space_group": "P6_3/mmc", "share_of_atoms": 0.75, "formation_energy_eV_per_atom": -1.289, "structure_is_from": "the Materials Project"}, {"formula": "Ti2SbP", "space_group": "P6_3/mmc", "share_of_atoms": 0.25, "formation_energy_eV_per_atom": -1.015, "structure_is_from": "the Materials Project"}], "energy_above_that_mixture_meV_per_atom": 8}, "structure": {"cell": {"a": 3.795, "c": 13.135}, "sites": [["Zr", "1a", 0, 0, 0], ["Zr", "1a", 0, 0, 0.3014], ["Zr", "1b", "1/3", "2/3", 0.5132], ["Ti", "1b", "1/3", "2/3", 0.8022], ["Sb", "1a", 0, 0, 0.6651], ["Sb", "1b", "1/3", "2/3", 0.1507], ["P", "1c", "2/3", "1/3", 0.4073], ["P", "1c", "2/3", "1/3", 0.8924]], "relaxed_in": "r²SCAN", "before_relaxation": {"source": "a calculated one from the Open Quantum Materials Database", "space_group": "P3m1", "cell": {"a": 3.791, "c": 13.2}, "sites": [["Zr", "1a", 0, 0, 0], ["Zr", "1a", 0, 0, 0.3015], ["Zr", "1b", "1/3", "2/3", 0.5131], ["Ti", "1b", "1/3", "2/3", 0.8036], ["Sb", "1a", 0, 0, 0.6664], ["Sb", "1b", "1/3", "2/3", 0.1507], ["P", "1c", "2/3", "1/3", 0.4075], ["P", "1c", "2/3", "1/3", 0.8924]]}}, "notes_on_the_results": {"notes": ["Through its 3 P, Zr1 shares edges with 3 Ti, and corners with 6 Zr (Zr–P–Zr 93°) and 3 Ti. Through their 3 P, Zr2 and Zr3 each share edges with 3 Zr, and corners with 9 Zr (Zr–P–Zr 94 to 180°). Through its 3 P, Ti shares edges with 3 Zr, and corners with 3 Zr and 6 Ti (Ti–P–Ti 99°). That count leaves out Sb.", "The formation energy is relative to ω-Zr (lower in r²SCAN than its usual form), ω-Ti (lower in r²SCAN than its usual form), rhombohedral Sb and black P (measured enthalpies usually start from red P or else from white P, which lies higher).", "No lower state came from starting with parallel or opposed spins.", "It has no gap, as the valence and conduction bands overlap, by at least 0.66 eV.", "With spin–orbit coupling it has no gap, as the valence and conduction bands overlap by at least 0.65 eV. Without it there is none, as they overlap by at least 0.66 eV. The two overlaps come from different k-points, so a change in them needn't all be the coupling's."]}, "run_times": {"relaxation_and_ground_state": ["The learned potential PET-MAD, first guess at the structure, which DFT may not use (8 atoms): 12 s on 4 vCPUs (AMD EPYC).", "r²SCAN single point, 8 runs (8 atoms): from 10 s (225 k-points, light settings) to 26 s (676 k-points) on 4 vCPUs (AMD EPYC), summing to 2.1 min.", "r²SCAN single point, 3 runs (16 atoms, spin-polarised, light settings): from 9 s (144 k-points) to 28 s (150 k-points) on 16 vCPUs (AMD EPYC), summing to 61 s.", "r²SCAN relaxation (8 atoms, 300 k-points, 5 steps): 8 s on 16 vCPUs (AMD EPYC).", "r²SCAN single point with band energies, 2 runs (8 atoms, 324 k-points): 13 s (bands at 178 k-points) and 28 s (bands at 576 k-points) on 16 vCPUs (AMD EPYC).", "r²SCAN single point with band energies, 2 runs (8 atoms, 324 k-points): 16 s (bands at 11 k-points) and 26 s (bands at 85 k-points) on 4 vCPUs (AMD EPYC).", "r²SCAN single point with density of states (8 atoms, 144 k-points, 1,152-point k-mesh for the density of states): 23 s on 4 vCPUs (AMD EPYC).", "r²SCAN+SOC single point with density of states (8 atoms, 144 k-points, 1,152-point k-mesh for the density of states): 31 s on 16 vCPUs (AMD EPYC).", "r²SCAN+SOC single point with band energies (8 atoms, 144 k-points, bands at 11 k-points): 11 s on 16 vCPUs (AMD EPYC).", "Together these used 54 vCPU-minutes."]}}